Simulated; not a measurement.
{"step": "Rh(acac)3* + O* → Rh(acac)2* + CH3C(O)2CHC(CH3)O*", "covered_by": "O*, 8 in the cell, or 5.1 a nm²", "abbreviations": {"acac": "acetylacetonate, C5H7O2"}, "face": "Rh(111)", "about": "Part of a network of reactions for the thermal atomic layer deposition of Rh on itself. The slab was cut from the crystal at rev-vdW-DF2's lattice (a = 3.811 Å), and is 6.6 Å thick, with its lowest 50% of atoms held. In rev-vdW-DF2's tests of this slab with Cl, CO and an adatom, a finer k-mesh than the energies' moved an energy of adsorption by up to 0.01 eV (0.6%), a wider cell (where the site was the same) by 0.04 eV (2.1%), and more held layers by 0.06 eV (3.0%), where the percentages are of those energies' mean size. The clean slab has no moment in rev-vdW-DF2, but r²SCAN+rVV10 has a magnetic state that is 3 meV an atom lower, which isn't used.", "method": "Plane-wave PAW DFT in our DFT code. rev-vdW-DF2 made the structures and vibrations, from starts that learned potentials proposed, and r²SCAN+rVV10, optB88-vdW and RPBE are single points on those structures. optB88-vdW is close kin to rev-vdW-DF2, so their agreement shows little. RPBE has no dispersion, so it binds large fragments too weakly, to the slab and to each other. A star marks what is adsorbed. Energies are electronic, with no zero-point energy unless they say so. PET-MAD ran with D3 dispersion. The slab is Rh100, with its lowest 50 atoms held, in a cell of 1.57 nm² by 27.5 Å, with a dipole correction. Its k-mesh is 2×2 shifted for structures and 3×3 for energies, which are extrapolated from a Gaussian smearing of 0.2 eV. Each energy had a search for lower electronic states. rev-vdW-DF2's also tested for a magnet, and the other methods have spin only where it found one. In a bond or a structure the slab's atoms are marked (s) and the layer's (l), and z is from the slab's highest atom under the layer alone. Atoms count as bonded within 1.22 times the sum of their covalent radii plus 0.1 Å, and hollows of different stacking aren't told apart. Wavenumbers are with the slab held still, so by the reduced mass the stretch of a bond to one of its atoms is too low, by up to about half where that atom is much the lighter. The layer is held still too, so the stretch of a heavy atom's bond to one of its light atoms can be several times too low. The layer's copies are spectators, and whatever the equation names is added to them. Every structure has that same count, which stay whole on the slab but are arranged anew, and its energy is taken against the layer alone, as its own search arranged it, which needn't be the lowest way. What is added can squeeze the spectators into the rest of a small cell, which can cost more than on a wide face at this coverage. Only a metal atom that is added, bare or in a complex, may bond to spectators, and not if one of its ligands is their like. Any other bond to one counts as another species, and so as another step. Whether such a layer would form, or last at a process's temperature, isn't tested here. Each reactant and product is at its lowest found, in a cell of its own with the whole layer. But Rh(acac)3* was sought by landing the free molecule, so a lower form may lie behind a barrier. A path may pass through such a form, and the values still count from the given one.", "the_layer_alone_in_rev-vdW-DF2": {"copies_by_their_bonds": {"O to 3 Rh": 8}}, "search": "The learned potential PET-MAD began 64 scans, and refined the lowest. Another search began from a low pose of Rh(acac)3* that DFT had relaxed. DFT tried only the lowest few paths, and a lower one may exist. Moves between sites, of the spectators too, are taken to be faster than the step.", "known_errors": ["Against 15 barriers of small molecules on Ru, Rh, Ir and NiAl, derived from measurements (three are those of functionals that match molecular beams, one of them RPBE), the mean absolute error was 0.41 eV (46% of the mean size) in rev-vdW-DF2, 0.50 (55%) in r²SCAN+rVV10, 0.35 (39%) in optB88-vdW and 0.16 (18%) in RPBE. On average rev-vdW-DF2 put the 7 from the gas 0.56 eV (77%) too low, the 5 splittings on the surface 0.29 eV (31%) too low and the 3 recombinations 0.28 eV (22%) too high. In rev-vdW-DF2, 29 differences between them of over 0.2 eV (0.87 on average) were 58% off, and 86% had the right sign. So rev-vdW-DF2 missed our pass mark (0.2 eV and 25%, with differences under 50% off and 85% right in sign). RPBE met it. Trends between faces are barely tested. No measured case had a halogen, a precursor or a large ligand, or was on Mo or a silicide.", "In all 26 whole reactions that were checked against tabulated enthalpies (of metal halides, carbonyls and RuO₄), all four methods put the way from the gaseous precursor to the film too far uphill, by a mean 1.6 to 1.9 eV a molecule (47% to 57% of the mean size). Their spread doesn't show this error, and how it's shared among the steps is unknown.", "That check is of clean faces. Among spectators only two values were checked, water's binding among O on Ru and CO's barrier to burning among O on Rh (with 0.44 of a layer, against the measured 0.5), and the mean absolute error was 0.18 eV (20% of the mean size) in rev-vdW-DF2, 0.33 (37%) in r²SCAN+rVV10, 0.18 (21%) in optB88-vdW and 0.27 (30%) in RPBE. These are too few for a pass.", "A lower arrangement may exist. A fragment that is no step's reactant has seldom had such a start.", "Of 161 random states and tops on covered faces, a search twice as long from another seed found one lower by over 0.1 eV for 29 (18%), by 1.12 eV at most, and only a higher one for 25. It found one for 1 of the 2 that had none.", "In 14 random cases with no spin in the narrower cells, VASP's r²SCAN+rVV10 gave the saddles' heights over their two ends within 0.008 eV of this program's on average (1.0% of their mean size), and 0.04 eV at worst."], "outcome": "The top is a saddle that was converged on DFT's forces, with a negative curvature along its mode. DFT relaxations from its two sides gave the structures before and after it. Those could stop at 0.05 eV/Å, so either may be a shelf and no true minimum. It's the highest point of a path of several stages, not all of which DFT followed.", "top_above_the_reactants_eV": {"covered": {"rev-vdW-DF2": 1.75, "r²SCAN+rVV10": 1.87, "optB88-vdW": 1.64, "RPBE": 1.59, "range": "0.28 eV, 16% of their mean size (0.23 eV without RPBE)"}}, "rates": {"about": "By transition-state theory, at kT/h over the highest in free energy of the top and the two sides, with no tunnelling, diffusion or count of equivalent paths. Where two fragments meet, a constant is per site, and is to be multiplied by both coverages. The adsorbate's atoms vibrate harmonically on a rigid slab, with imaginary modes and those under 50 cm⁻¹ raised to that, which understates the entropy of what is loosely bound. They leave out the layer's own vibrations and the entropy of its arrangements. The products apart have no energy here, so no rise to them is counted.", "°C": [200, 300, 400], "forward": {"rev-vdW-DF2_zero_point_change_to_the_top_eV": -0.04, "rev-vdW-DF2_prefactor_over_the_top_at_300_°C_per_s": "5.1e+13", "log10_rate_constant_per_s": {"rev-vdW-DF2": [-4.6, -1.4, 0.9], "r²SCAN+rVV10": [-5.9, -2.4, 0.0], "optB88-vdW": [-3.4, -0.3, 1.8], "RPBE": [-2.9, 0.1, 2.1], "range": [3.0, 2.5, 2.1], "range_without_RPBE": [2.5, 2.1, 1.8]}}}, "in_rev-vdW-DF2": {"apart": {"Rh(acac)3*": "C to 1 Rh (×5); O to 1 Rh (×3)", "O*": "O to 3 Rh"}, "along_the_path": {"before": {"eV_against_the_top_on_the_structures_mesh": -1.14, "parting_Rh1–O43_Å": 2.08, "forming_C34–O44_Å": 2.75, "bonded": "C to 1 Rh (×5); O to 1 Rh (×3); O to 3 Rh"}, "top": {"eV_against_the_top_on_the_structures_mesh": 0.0, "parting_Rh1–O43_Å": 2.08, "forming_C34–O44_Å": 2.09, "bonded": "C to 1 Rh (×3); O to 1 Rh (×3); O to 2 Rh"}, "after": {"eV_against_the_top_on_the_structures_mesh": -1.12, "parting_Rh1–O43_Å": 2.06, "forming_C34–O44_Å": 1.38, "bonded": "C to 1 Rh (×4); O to 1 Rh (×4)"}}, "at_the_top": {"bonds_to_the_slab_Å": {"C8–Rh(s)": [2.19], "C10–Rh(s)": [2.17], "O15–Rh(s)": [2.01], "O35–Rh(s)": [2.2], "C36–Rh(s)": [2.24], "O43–Rh(s)": [2.21], "O44–Rh(s)": [1.92, 2.08]}, "own_bonds_Å": {"C2–C6": 1.5, "Rh1–O7": 2.03, "C6–O7": 1.27, "C6–C8": 1.45, "C8–C10": 1.49, "C10–C11": 1.52, "Rh1–O15": 2.06, "C10–O15": 1.41, "C16–C20": 1.51, "Rh1–O21": 2.03, "C20–O21": 1.29, "C20–C22": 1.4, "C22–C24": 1.41, "C24–C25": 1.5, "Rh1–O29": 1.99, "C24–O29": 1.28, "C30–C34": 1.5, "Rh1–O35": 2.16, "C34–O35": 1.33, "C34–C36": 1.46, "C36–C38": 1.43, "C38–C39": 1.51, "Rh1–O43": 2.08, "C38–O43": 1.34}, "bader_charge_e": -0.82, "bader_charges_e": {"Rh1": 1.34, "C2": 0.01, "C6": 0.77, "O7": -1.04, "C8": -0.12, "C10": 0.41, "C11": 0.02, "O15": -0.95, "C16": 0.02, "C20": 0.71, "O21": -1.05, "C22": -0.04, "C24": 0.75, "C25": 0.02, "O29": -1.01, "C30": 0.05, "C34": 0.74, "O35": -1.06, "C36": -0.06, "C38": 0.59, "C39": -0.01, "O43": -1.02, "O44": -0.73}, "work_function_eV": {"the_layer_alone": 6.08, "with_it": 4.2}, "wavenumbers_cm-1": "251i 28 40 58 61 78 87 97 102 109 121 126 141 154 155 164 166 175 183 194 204 210 217 229 234 238 247 251 253 264 271 280 288 313 334 351 376 382 386 399 431 434 453 472 492 516 541 544 556 576 601 627 635 642 650 681 687 766 797 812 840 862 885 899 929 937 938 951 971 986 993 998 999 1003 1011 1011 1014 1020 1056 1109 1155 1174 1180 1187 1229 1256 1277 1322 1337 1340 1341 1342 1344 1349 1389 1394 1396 1403 1408 1408 1412 1417 1418 1421 1422 1423 1425 1445 1451 1502 1533 2896 2903 2906 2933 2935 2950 2953 2953 2990 3003 3008 3012 3016 3020 3043 3047 3052 3053 3054 3057 3113", "to_the_nearest_spectators_Å": ["H12–O(l) 2.37", "H5–O(l) 2.55", "H40–O(l) 2.59"], "structure_Å": "Rh1 0.00 0.00 3.11; C2 -4.05 0.84 3.60; H3 -4.77 1.55 3.18; H4 -4.13 0.80 4.70; H5 -4.31 -0.17 3.21; C6 -2.64 1.15 3.20; O7 -1.74 0.63 3.94; C8 -2.39 2.06 2.11; H9 -3.18 2.84 2.14; C10 -1.02 2.65 1.98; C11 -0.63 3.70 3.00; H12 0.38 4.08 2.82; H13 -1.35 4.53 2.99; H14 -0.65 3.23 4.01; O15 -0.05 1.64 1.86; C16 1.26 -2.41 6.43; H17 2.18 -2.42 7.02; H18 1.13 -3.37 5.92; H19 0.40 -2.29 7.11; C20 1.25 -1.29 5.42; O21 0.24 -1.34 4.62; C22 2.28 -0.34 5.41; H23 3.10 -0.50 6.10; C24 2.30 0.84 4.64; C25 3.49 1.75 4.68; H26 3.17 2.80 4.61; H27 4.10 1.60 5.58; H28 4.10 1.54 3.79; O29 1.38 1.23 3.86; C30 -1.94 -3.03 3.71; H31 -1.71 -4.06 4.02; H32 -1.78 -2.34 4.55; H33 -2.99 -2.98 3.40; C34 -1.08 -2.60 2.57; O35 -1.33 -1.38 2.11; C36 0.25 -3.16 2.29; H37 0.39 -4.19 2.64; C38 1.45 -2.39 2.27; C39 2.72 -3.04 2.75; H40 2.75 -4.12 2.56; H41 3.62 -2.55 2.33; H42 2.76 -2.87 3.84; O43 1.52 -1.06 2.18; O44 -1.98 -4.15 1.49; Rh(s) -2.55 1.41 0.02; Rh(s) -1.10 3.64 0.05; Rh(s) 0.23 1.38 -0.12; Rh(s) -1.14 -0.95 -0.04; Rh(s) 0.37 -3.26 0.06; Rh(s) 1.57 -0.92 -0.03; Rh(s) -1.11 -5.49 0.16; Rh(s) -2.48 -3.29 -0.15; O(l) 1.59 5.34 1.22; O(l) -5.00 -1.67 1.27; O(l) 2.93 -6.36 1.27"}}, "notes": ["Some of the clean face's values are from a cell of another width."], "doubts": ["Some of these results are doubtful; see the notes after them."], "notes_on_the_results": {"doubts": ["Past the top the new bond has formed, but the products are still joined. DFT didn't follow the rest of the way, so the barrier may be too low."]}, "run_times": ["a search for a fragment's layers with the learned potential PET-MAD (133 atoms): 1,316 s on 16 vCPUs (AMD EPYC).", "anneals by molecular dynamics, and relaxations with a learned potential, and not DFT (108 atoms): 112 s on one shared H100.", "relaxations with a learned potential, and not DFT (108 atoms): 1 s on one shared H100.", "rev-vdW-DF2 relaxation of a slab in our DFT code, 4 runs (108 atoms): 73 to 109 s each on 16 vCPUs (AMD EPYC).", "rev-vdW-DF2 single point on a slab in our DFT code, with a search for lower electronic states, 4 runs (108 to 152 atoms): 65 to 1,646 s each on 16 vCPUs (AMD EPYC, Intel Xeon).", "a search for a fragment's poses with the learned potential PET-MAD (143 atoms): 920 s on 16 vCPUs (AMD EPYC).", "a search for a step's saddles with the learned potential PET-MAD, 3 runs (144 to 152 atoms): 6,311 to 10,829 s each on 16 vCPUs (AMD EPYC).", "a search for a fragment's poses among spectators with the learned potential PET-MAD (151 atoms): 787 s on 16 vCPUs (AMD EPYC).", "rev-vdW-DF2 search for a saddle and its ends in our DFT code, with the learned potential PET-MAD choosing the steps, 2 runs (152 atoms): 1,507 to 18,925 s each on 16 vCPUs (AMD EPYC).", "r²SCAN+rVV10 single point on a slab in our DFT code, with a search for lower electronic states, 2 runs (108 to 152 atoms): 341 to 501 s each on 16 vCPUs (AMD EPYC).", "optB88-vdW single point on a slab in our DFT code, with a search for lower electronic states, 2 runs (108 to 152 atoms): 108 to 140 s each on 16 vCPUs (AMD EPYC).", "RPBE single point on a slab in our DFT code, with a search for lower electronic states, 2 runs (108 to 152 atoms): 83 to 112 s each on 16 vCPUs (AMD EPYC).", "rev-vdW-DF2 relaxation of a held top in our DFT code, with the learned potential PET-MAD choosing the steps (152 atoms): 1,093 s on 16 vCPUs (AMD EPYC).", "rev-vdW-DF2 force constants of an adsorbate by finite differences in our DFT code, 8 runs (152 atoms): 1,547 to 3,963 s each on 16 vCPUs (AMD EPYC, Intel Xeon)."]}